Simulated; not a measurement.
{"formula": "GaAl2", "space_group": "Fddd", "property": "optical response and colour of a metal", "method": {"name": "r²SCAN", "program": "dft", "known_error": "In our tests on 21 metals, its reflectance near 633 nm missed the measured one by 4 percentage points in the median, but by 19 to 28 in copper, TiN and AuAl₂, and in an earlier test by 38 in VN."}, "notes": ["The spectrum is that of independent particles, without local fields or spin–orbit coupling. The free electrons' damping isn't calculated, but taken as 0.1 eV. The transitions between bands are smeared by 0.1 eV, and their lifetimes, which would smooth peaks and dips, are left out.", "A reflectance is a flat surface's at normal incidence, and the colour is that of its mirror reflection in daylight. They and ε are means over polarisations. The film is free-standing and has that mean ε, and the sunlight is AM1.5G. The sphere is far smaller than the wavelength, and a value for a range is a mean over photon energy.", "The lowest plasmon is taken as the first energy at which ε₁ rises through zero with an ε₂ under 2, or under 5 if that zero is sharp. The strongest peak of energy loss can lie far higher. Over 8 eV ε₁ often grazes zero, so the plasmon can be many eV wide, and another zero could have counted. Its energy hasn't been tested against measurement."], "structure": {"origin_choice": 2, "cell": {"a": 4.919, "b": 8.419, "c": 9.58}, "sites": [["Ga", "8a", 0.125, 0.125, 0.125], ["Al", "16f", 0.125, 0.4573, 0.125]], "relaxed_in": "r²SCAN", "starting_structure": "a calculated one from the Open Quantum Materials Database"}, "values": {"unscreened_plasma_energy_of_free_electrons_eV": 11.18, "least_unscreened_plasma_energy_over_polarisations_eV": 10.75, "polarisation_of_plasmon_and_onset": "none, as they are those of the mean ε", "lowest_plasmon_eV": 14.96, "interband_onset_eV": null, "reflectance_percent": {"450 nm": 92, "550 nm": 92, "633 nm": 91, "650 nm": 91}, "permittivity_at_633_nm": {"ε1": -62, "ε2": 25}, "interband_ε2": {"0.5 eV": 170, "0.75 eV": 110, "1 eV": 65, "1.25 eV": 69, "1.5 eV": 49, "2 eV": 22, "3 eV": 5.9, "5 eV": 1.1}, "plasmonic_quality_−ε1/ε2_at_633_nm": 2.5, "colour_CIELAB": {"L*": 97, "a*": 0, "b*": 0, "C*": 0}, "sunlight_absorbed_by_an_opaque_piece_percent": 9, "daylight_through_a_10_nm_film_percent": 7, "width_of_hyperbolic_range_eV": 0.0, "absorption_of_a_small_sphere_in_water_um2_per_um3": {"400 to 700 nm": 2.1, "700 to 1350 nm": 0.74}, "mean_interband_ε2_from_800_to_2500_nm": 87}, "ground_state": {"method": "r²SCAN", "program": "dft", "energy_above_hull_meV_per_atom": 92, "magnetic_order": "none"}, "notes_on_the_results": {"notes": ["The free electrons' plasma energy is 11.18 eV (11.4 along a, 10.7 along b and 11.3 along c). With the transitions between bands, the lowest plasmon lies at 14.96 eV, where the mean ε₁ rises through zero and ε₂, with the free electrons' part, is 0.05.", "The mean ε₂ of the transitions between bands is already over 1 at 0.3 eV, the lowest energy that is looked at, so no onset is given. A clear window, in which it stays under 1 just above the plasmon, is looked for only where the plasmon lies under 5 eV.", "At 633 nm, depending on the polarisation, it reflects 93% along a, 90% along b and 91% along c, a contrast of 3 points.", "The absorption of a small sphere of it in water has no strong, clear peak between 0.5 and 5 eV, but rises to 18 μm² per μm³ by 5 eV. The sphere's plasmon needs ε₁ near −3.5 and a small ε₂.", "The remaining notes are on the crystal's structure and ground state.", "Another structure of this formula, one from Alexandria in space group Pnma, lies 22 meV per atom below the crystal."]}, "run_times": {"this_property": ["r²SCAN single point with independent-particle optics (6 atoms, 9×9×9 k-mesh, 54 bands, k·p interpolation between the k-points): 4.1 min on 4 vCPUs (Intel Xeon)."]}}